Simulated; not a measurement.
{"formula": "Ba3SiS5", "space_group": "I4/mcm", "property": "spin–orbit splittings at the band edges", "method": {"name": "r²SCAN with spin–orbit coupling", "program": "dft", "known_error": "In our tests on 11 semiconductors with no atom heavier than tellurium, r²SCAN's split-off energies were typically 5% under the measured ones (in Carrier and Wei, arXiv:cond-mat/0403409), while its gaps are usually too narrow, and its spin splittings have had only one test against measurement (Sakano et al., arXiv:1205.3005)."}, "notes": ["The bands, and so the gap, were made self-consistent with spin–orbit coupling, with no atom moved.", "The crystal has an inversion, which with time reversal keeps every level twofold, so no band's spins are split.", "Coordinates of k are in the reciprocal axes of the conventional cell.", "The remaining notes are on the crystal's structure and ground state.", "The gap in r²SCAN+rVV10 is typically 20 to 30% too narrow, by our tests."], "structure": {"cell": {"a": 8.428, "c": 13.456}, "sites": [["Ba", "4a", 0, 0, 0.25], ["Ba", "8h", 0.1654, 0.6654, 0], ["Si", "4b", 0, 0.5, 0.25], ["S", "4c", 0, 0, 0], ["S", "16l", 0.1409, 0.6409, 0.3453]], "relaxed_in": "r²SCAN+rVV10", "starting_structure": "a calculated one from the Alexandria database"}, "values": {"r²SCAN_gap_without_the_coupling_eV": 2.58, "r²SCAN_gap_with_the_coupling_eV": 2.58, "valence_top_at": "zone-boundary point k = (0, 0, 1)", "conduction_bottom_at": "zone-boundary point k = (0, 0, 1)", "valence_spin_splitting_meV": 0, "valence_spin_splitting_coefficient_α_eV_Å": 0, "conduction_spin_splitting_meV": 0, "conduction_spin_splitting_coefficient_α_eV_Å": 0}, "ground_state": {"method": "r²SCAN+rVV10", "program": "dft", "energy_above_hull_meV_per_atom": 21, "magnetic_order": "none"}, "notes_on_the_results": {"notes": ["Without the coupling, neither edge is a threefold level that lies clear of the other bands, so no split-off energy is given.", "The remaining notes are on the crystal's structure and ground state.", "The crystal lies 21 meV per atom above another structure of this formula, a measured one (COD 2107161) in space group Pnma."]}, "run_times": {"this_property": ["r²SCAN single point, 2 runs (18 atoms): 9 s (3×3×3 k-mesh) and 19 s (5×5×5 k-mesh) on 4 vCPUs (AMD EPYC).", "r²SCAN single point with band energies (18 atoms, 3×3×3 k-mesh, bands at 37 k-points): 11 s on 16 vCPUs (AMD EPYC).", "r²SCAN single point with band energies (18 atoms, 3×3×3 k-mesh, bands at 17 k-points): 19 s on 4 vCPUs (AMD EPYC).", "r²SCAN+SOC single point with band energies (18 atoms, 3×3×3 k-mesh, with a search for the band edges over many further k-points): 14 s on 16 vCPUs (AMD EPYC).", "Together these used 9.8 vCPU-minutes."]}}